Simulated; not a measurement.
{"formula": "MgNbPt6", "space_group": "P4/mmm", "property": "orbital make-up of the electronic states", "method": {"name": "r²SCAN, with Löwdin's projections of the states", "program": "our DFT code", "known_error": "In our tests on 61 crystals, our DFT code and VASP agreed within 0.05 eV on a centre and 1 point on a share nine times in ten, but another choice of orbitals often changes a share by 10 to 60% of itself, and typically moves a centre by 0.1 eV, or by 0.3 for an early metal's d and 0.7 for a metal's p."}, "notes": ["Our DFT code projects the states on free atoms' orbitals, made orthogonal by Löwdin's method, and our own script averages over energy, so counts and shares are approximate.", "A shell's centre is the mean energy of the middle 80% of its filled states, over all its element's atoms, and its marks are the means around their 10% and 90% points. Its count includes its share of the bonds, so a formally empty shell has one too.", "Energies are from the Fermi level, and states are counted down to −12 eV, or −17 for Nb 4d. A shell may have gaps between its marks, so its centre is a mean and needn't be a level. Weight in a distant band can pull a mark far out, and the centre too.", "Densities of states are of both spins, and are converged to about 5%, except beside narrow peaks and in dips. Those at the Fermi level are averaged over about 0.1 eV, so beside a steep edge they take in its tail.", "The rest of the states lies in shells that aren't named, such as most elements' outer s, or in no orbital, as between the atoms. Most metals' empty p shells aren't projected on, so their neighbours' counts and shares take in part of that weight.", "These states are calculated without spin–orbit coupling, which would split Pt 5d."], "structure": {"cell": {"a": 3.961, "c": 7.853}, "sites": [["Mg", "1a", 0, 0, 0], ["Nb", "1b", 0, 0, 0.5], ["Pt", "1c", 0.5, 0.5, 0], ["Pt", "1d", 0.5, 0.5, 0.5], ["Pt", "4i", 0, 0.5, 0.2543]], "relaxed_in": "r²SCAN", "starting_structure": "a calculated one from the Alexandria database"}, "values": {"filled_shells": {"Nb 4d": {"electrons_per_atom": 4.0, "centre_eV": -3.93, "lower_mark_eV": -6.7, "upper_mark_eV": -1.0}, "Pt 5d": {"electrons_per_atom": 9.0, "centre_eV": -3.64, "lower_mark_eV": -6.1, "upper_mark_eV": -1.2}}, "states_at_the_fermi_level_per_eV_per_atom": 0.49, "mean_states_per_eV_per_atom_in_ranges_from_the_fermi_level": {"−1.5 to 0 eV": 0.72, "−0.3 to 0 eV": 0.63, "0 to 0.3 eV": 0.34, "0 to 1.5 eV": 0.56}, "shares_at_the_fermi_level_percent": {"Pt 5d": 84, "Nb 4d": 7, "the rest": 9}, "states_at_the_fermi_level_per_eV_per_atom_of_its_element": {"Nb 4d": 0.27, "Pt 5d": 0.54}}, "ground_state": {"method": "r²SCAN", "program": "our DFT code", "energy_above_hull_meV_per_atom": 0, "magnetic_order": "none"}, "notes_on_the_results": {"notes": ["Within 1.5 eV of the Fermi level the density of states, per eV and atom and averaged over about 0.1 eV, is highest (1.15) at the upper end of that range. Within 1.5 eV of the Fermi level it is lowest (0.13) at +0.40 eV."]}, "run_times": {"this_property": ["Our DFT code, r²SCAN single point with density of states (8 atoms, 405 k-points, 2,601-point k-mesh for the density of states): 15 s on 16 vCPUs (AMD EPYC)."]}}